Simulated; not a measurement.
{"formula": "Y4SiAsSe2", "space_group": "P2/m", "property": "plasma frequency and Fermi velocity", "method": {"name": "r²SCAN", "program": "The DFT code and BoltzTraP2 26.3.1", "known_error": "In our tests on 28 metals, its plasma frequencies missed the measured ones by 13% in the median and were mostly too high, most of all in the magnets Fe and FeSn, at 1.7 and 2.6 times the measured."}, "notes": ["BoltzTraP2 interpolated the bands from 2194 irreducible k-points. The sums over the Fermi surface are at 300 K, without spin–orbit coupling. The plasma frequency is Drude's, unscreened. All electrons are taken to have one mean free path λ, which isn't calculated. Correlations that make electrons heavier are left out."], "values": {"plasma_frequency_eV": 3.76, "rms_fermi_velocity_1e5_m_per_s": 7.65, "resistivity_times_mean_free_path_1e-16_ohm_m2": 26.7, "lowest_plasma_frequency_eV": 3.63, "highest_plasma_frequency_eV": 3.83, "resistivity_times_mean_free_path_along_best_axis_1e-16_ohm_m2": 25.7, "resistivity_times_mean_free_path_along_worst_axis_1e-16_ohm_m2": 28.2}, "structure": {"cell": {"a": 7.123, "b": 4.103, "c": 7.148, "beta": 109.34}, "sites": [["Y", "2m", 0.2504, 0, 0.7648], ["Y", "2n", 0.2418, 0.5, 0.2354], ["Si", "1a", 0, 0, 0], ["As", "1e", 0.5, 0.5, 0], ["Se", "1f", 0, 0.5, 0.5], ["Se", "1g", 0.5, 0, 0.5]], "relaxed_in": "r²SCAN", "starting_structure": "a calculated one from the Alexandria database"}, "ground_state": {"method": "r²SCAN", "program": "dft", "energy_above_hull_meV_per_atom": 2, "magnetic_order": "none"}, "notes_on_the_results": {"notes": ["The plasma frequency is 3.83 eV along b, 3.82 at 2° from a and 3.63 at 2° from the normal to the ab plane, with a root mean square of 3.76. On their own k-mesh, these sums have 0.23 states per eV and atom at the Fermi level.", "The resistivity times λ is 25.7 × 10⁻¹⁶ Ω m² along b, 26.3 at 6° from a and 28.2 at 6° from the normal to the ab plane, with a harmonic mean of 26.7."]}, "run_times": {"this_property": ["r²SCAN single point with band energies, 7 runs (8 atoms, 240 k-points): from 10 s (bands at 113 k-points) to 33 s (bands at 2,194 k-points) on 16 vCPUs (AMD EPYC), summing to 1.8 min.", "BoltzTraP2, band interpolation and Boltzmann transport, 4 runs (8 atoms, 2 bands): from 4 s (113 irreducible k-points) to 22 s (2,194 irreducible k-points) on 4 vCPUs (AMD EPYC), summing to 35 s.", "Together these used 31 vCPU-minutes."]}}